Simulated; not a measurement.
{"formula": "WPd9Zn2", "space_group": "P4/mmm", "property": "Bader charges", "method": {"name": "r²SCAN, with Bader's analysis of the density", "program": "our DFT code", "known_error": "In our tests on over 100 crystals, our DFT code's and VASP's mean charges of an element differed by 0.01 e in the median, and by about 0.3 e at most, in perchlorates, where our DFT code's match a calculation with all the electrons."}, "notes": ["Sites are numbered by element in the order of the structure's list, and are given only where an element's atoms differ by 0.05 e or more.", "A Bader charge is not an oxidation state: in a salt it's usually smaller, and in an alloy it also counts how the atoms share the space.", "Our own script averages the atoms' charges, and gives any maximum of the density on a bond between two like atoms of a non-metal or metalloid to those atoms.", "Electrons between the atoms, as in an electride, count as an atom's unless the density has a maximum there.", "The values leave out spin–orbit coupling."], "structure": {"cell": {"a": 3.879, "c": 11.692}, "sites": [["W", "1a", 0, 0, 0], ["Pd", "1c", 0.5, 0.5, 0], ["Pd", "2e", 0, 0.5, 0.5], ["Pd", "2h", 0.5, 0.5, 0.3303], ["Pd", "4i", 0, 0.5, 0.1618], ["Zn", "2g", 0, 0, 0.3405]], "relaxed_in": "r²SCAN", "starting_structure": "a calculated one from the Alexandria database"}, "values": {"mean_charges_e": {"W": 1.2, "Pd": -0.25, "Zn": 0.54}, "charges_of_unlike_sites_e": {"Pd1": -0.32, "Pd2": -0.22, "Pd3": -0.22, "Pd4": -0.27}, "mean_basin_volumes_Å3": {"W": 13.6, "Pd": 15.5, "Zn": 11.5}}, "ground_state": {"method": "r²SCAN", "program": "our DFT code", "energy_above_hull_meV_per_atom": 35, "magnetic_order": "none"}, "run_times": {"this_property": ["Our DFT code, r²SCAN single point with Bader charges (12 atoms, 486 k-points): 31 s on 4 vCPUs (AMD EPYC)."]}}